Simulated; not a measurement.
{"formula": "SrAg8Zn4", "space_group": "I4/mmm", "property": "electric field gradients and quadrupole couplings", "method": {"name": "r²SCAN", "program": "dft", "known_error": "In our tests on 74 crystals, 83 quadrupole couplings of various elements lay typically 10% from the measured ones, and within 25% four times in five, though small ones can be far off."}, "notes": ["The gradients are for atoms at rest. Vzz is the tensor's principal value of largest size. A coupling is the size of eQVzz/h, for the isotope's tabulated quadrupole moment Q (Stone, IAEA, INDC(NDS)-0833, 2021). A site's number counts its element's sites in the structure's order."], "caution": "Some of these results are doubtful; see the notes after them.", "values": {"sites": {"Sr": {"Vzz_1e21_V_per_m2": 0.91, "asymmetry": 0.0, "isotope": "87Sr", "quadrupole_coupling_size_MHz": 6.71, "highest_NQR_line_MHz": 1.12}, "Ag1": {"Vzz_1e21_V_per_m2": 3.61, "asymmetry": 0.54}, "Ag2": {"Vzz_1e21_V_per_m2": -4.97, "asymmetry": 0.01}, "Zn": {"Vzz_1e21_V_per_m2": -2.16, "asymmetry": 0.61, "Vzz_axis": "at 39° to its shortest bond (to Zn)", "isotope": "67Zn", "quadrupole_coupling_size_MHz": 6.38, "highest_NQR_line_MHz": 1.8}}}, "structure": {"cell": {"a": 9.401, "c": 5.241}, "sites": [["Sr", "2a", 0, 0, 0], ["Ag", "8i", 0.3499, 0, 0], ["Ag", "8j", 0.2773, 0.5, 0], ["Zn", "8f", 0.25, 0.25, 0.25]], "relaxed_in": "r²SCAN", "starting_structure": "a calculated one from the Open Quantum Materials Database"}, "ground_state": {"method": "r²SCAN", "program": "dft", "energy_above_hull_meV_per_atom": 0, "magnetic_order": "none"}, "notes_on_the_results": {"notes": ["At Sr, Ag1 and Ag2, a coarser mesh of k-points may change the gradient by up to a quarter, or by 0.04 × 10²¹ V/m² where it is small."]}, "run_times": {"this_property": ["r²SCAN single point with electric field gradients (13 atoms, 864 k-points): 19 s on 16 vCPUs (AMD EPYC).", "r²SCAN single point with electric field gradients (13 atoms, 384 k-points): 29 s on 4 vCPUs (AMD EPYC).", "Together these used 7.0 vCPU-minutes."]}}